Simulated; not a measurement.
{"formula": "BiMg2VO6", "space_group": "Pnma", "property": "infrared spectrum", "method": {"name": "r²SCAN, from the harmonic vibrations at Γ and the Born charges", "program": "dft", "known_error": "In our tests of r²SCAN on 200 measured infrared and Raman lines of 41 crystals, half of the frequencies were within 1.6% and nine in ten within 7%, soft ones worst, but no intensity was compared with a measurement."}, "notes": ["By symmetry, the optical modes are 18Ag + 12B1g + 18B2g + 12B3g, seen in Raman spectra alone; 17B1u + 11B2u + 17B3u, seen in infrared spectra alone; and 12Au, seen in neither.", "Only a few kinds of bond are examined in naming a mode's motion, so it may also stretch others.", "The lines are at their harmonic, transverse frequencies. Stability away from Γ wasn't calculated. Intensities are areas, averaged over directions and for a mole of the formula as it's written. A relative one has the largest as 100, and is null where symmetry forbids the line. Brackets give the direction of the field that is absorbed. Only the main shares of the kinetic energy are given.", "The values leave out spin–orbit coupling.", "The remaining notes are on the crystal's structure and ground state.", "With spin–orbit coupling a gap in r²SCAN is usually too narrow, so it needn't be nearer the real one than the gap without."], "caution": "The crystal's structure or ground state is in some doubt; see the notes after the results.", "values": {"infrared_active_lines": 45, "strongest_line_cm-1": 757, "its_intensity_km_per_mol": 1272, "total_intensity_km_per_mol": 7326, "highest_polar_longitudinal_frequency_cm-1": 970, "lines": [{"frequency_cm-1": 37, "symmetry": "Au", "relative_intensity": null, "raman_active": false, "kinetic_energy": "Bi 79%"}, {"frequency_cm-1": 60, "symmetry": "Ag", "relative_intensity": null, "raman_active": true, "kinetic_energy": "O 46%, Bi 37%"}, {"frequency_cm-1": 60, "symmetry": "Au", "relative_intensity": null, "raman_active": false, "kinetic_energy": "O 83%", "motion": "turns VO₄ groups"}, {"frequency_cm-1": 61, "symmetry": "B2g", "relative_intensity": null, "raman_active": true, "kinetic_energy": "O 46%, Bi 41%"}, {"frequency_cm-1": 62, "symmetry": "B3u (∥ a)", "relative_intensity": 0, "raman_active": false, "kinetic_energy": "Bi 79%"}, {"frequency_cm-1": 67, "symmetry": "B2u (∥ b)", "relative_intensity": 6, "raman_active": false, "kinetic_energy": "O 45%, Bi 35%, V 17%"}, {"frequency_cm-1": 69, "symmetry": "B1u (∥ c)", "relative_intensity": 1, "raman_active": false, "kinetic_energy": "Bi 84%"}, {"frequency_cm-1": 75, "symmetry": "B3g", "relative_intensity": null, "raman_active": true, "kinetic_energy": "O 49%, V 33%", "motion": "shifts VO₄ groups"}, {"frequency_cm-1": 85, "symmetry": "Ag", "relative_intensity": null, "raman_active": true, "kinetic_energy": "Bi 49%, O 22%, V 20%"}, {"frequency_cm-1": 90, "symmetry": "B1u (∥ c)", "relative_intensity": 4, "raman_active": false, "kinetic_energy": "O 56%, Bi 24%, V 19%"}, {"frequency_cm-1": 94, "symmetry": "B2u (∥ b)", "relative_intensity": 0, "raman_active": false, "kinetic_energy": "O 88%", "motion": "turns VO₄ groups"}, {"frequency_cm-1": 96, "symmetry": "B2g", "relative_intensity": null, "raman_active": true, "kinetic_energy": "Bi 55%, O 38%"}, {"frequency_cm-1": 99, "symmetry": "B1g", "relative_intensity": null, "raman_active": true, "kinetic_energy": "O 48%, Bi 20%, V 18%"}, {"frequency_cm-1": 105, "symmetry": "B3u (∥ a)", "relative_intensity": 2, "raman_active": false, "kinetic_energy": "O 55%, Bi 21%, V 20%"}, {"frequency_cm-1": 120, "symmetry": "B3u (∥ a)", "relative_intensity": 0, "raman_active": false, "kinetic_energy": "O 50%, Bi 21%, V 19%"}, {"frequency_cm-1": 127, "symmetry": "B3g", "relative_intensity": null, "raman_active": true, "kinetic_energy": "O 45%, Bi 38%"}, {"frequency_cm-1": 139, "symmetry": "Ag", "relative_intensity": null, "raman_active": true, "kinetic_energy": "Bi 76%"}, {"frequency_cm-1": 139, "symmetry": "B2g", "relative_intensity": null, "raman_active": true, "kinetic_energy": "Bi 48%, O 21%, V 17%"}, {"frequency_cm-1": 141, "symmetry": "B3g", "relative_intensity": null, "raman_active": true, "kinetic_energy": "O 51%, Mg 28%, Bi 21%"}, {"frequency_cm-1": 144, "symmetry": "B1g", "relative_intensity": null, "raman_active": true, "kinetic_energy": "Bi 65%, O 33%"}, {"frequency_cm-1": 147, "symmetry": "Au", "relative_intensity": null, "raman_active": false, "kinetic_energy": "O 46%, V 40%", "motion": "shifts VO₄ groups"}, {"frequency_cm-1": 148, "symmetry": "Ag", "relative_intensity": null, "raman_active": true, "kinetic_energy": "O 40%, Bi 29%, Mg 28%"}, {"frequency_cm-1": 154, "symmetry": "B1u (∥ c)", "relative_intensity": 0, "raman_active": false, "kinetic_energy": "O 47%, V 35%", "motion": "shifts VO₄ groups"}, {"frequency_cm-1": 156, "symmetry": "B2g", "relative_intensity": null, "raman_active": true, "kinetic_energy": "Bi 37%, O 27%, V 24%"}, {"frequency_cm-1": 164, "symmetry": "B3g", "relative_intensity": null, "raman_active": true, "kinetic_energy": "O 69%, Bi 30%", "motion": "turns VO₄ groups"}, {"frequency_cm-1": 165, "symmetry": "B2g", "relative_intensity": null, "raman_active": true, "kinetic_energy": "V 29%, Mg 29%, O 26%"}, {"frequency_cm-1": 166, "symmetry": "B1g", "relative_intensity": null, "raman_active": true, "kinetic_energy": "O 62%, Mg 25%"}, {"frequency_cm-1": 176, "symmetry": "B1g", "relative_intensity": null, "raman_active": true, "kinetic_energy": "O 84%", "motion": "turns VO₄ groups"}, {"frequency_cm-1": 177, "symmetry": "B1u (∥ c)", "relative_intensity": 0, "raman_active": false, "kinetic_energy": "O 46%, Mg 30%, Bi 16%"}, {"frequency_cm-1": 183, "symmetry": "Au", "relative_intensity": null, "raman_active": false, "kinetic_energy": "O 99%", "motion": "turns VO₄ groups"}, {"frequency_cm-1": 186, "symmetry": "Ag", "relative_intensity": null, "raman_active": true, "kinetic_energy": "V 42%, O 40%, Mg 16%", "motion": "shifts VO₄ groups"}, {"frequency_cm-1": 188, "symmetry": "B1g", "relative_intensity": null, "raman_active": true, "kinetic_energy": "O 61%, Mg 29%"}, {"frequency_cm-1": 198, "symmetry": "B2u (∥ b)", "relative_intensity": 2, "raman_active": false, "kinetic_energy": "O 90%", "motion": "turns VO₄ groups"}, {"frequency_cm-1": 213, "symmetry": "B3u (∥ a)", "relative_intensity": 0, "raman_active": false, "kinetic_energy": "O 35%, Mg 32%, V 27%"}, {"frequency_cm-1": 231, "symmetry": "Ag", "relative_intensity": null, "raman_active": true, "kinetic_energy": "Mg 53%, O 44%"}, {"frequency_cm-1": 234, "symmetry": "Au", "relative_intensity": null, "raman_active": false, "kinetic_energy": "O 65%, Mg 29%"}, {"frequency_cm-1": 247, "symmetry": "B2g", "relative_intensity": null, "raman_active": true, "kinetic_energy": "Mg 71%, O 29%"}, {"frequency_cm-1": 251, "symmetry": "B2u (∥ b)", "relative_intensity": 4, "raman_active": false, "kinetic_energy": "O 60%, Mg 32%"}, {"frequency_cm-1": 255, "symmetry": "B3g", "relative_intensity": null, "raman_active": true, "kinetic_energy": "O 86%"}, {"frequency_cm-1": 262, "symmetry": "B3u (∥ a)", "relative_intensity": 0, "raman_active": false, "kinetic_energy": "Mg 59%, O 31%"}, {"frequency_cm-1": 267, "symmetry": "B1u (∥ c)", "relative_intensity": 0, "raman_active": false, "kinetic_energy": "Mg 54%, O 37%"}, {"frequency_cm-1": 288, "symmetry": "B3u (∥ a)", "relative_intensity": 8, "raman_active": false, "kinetic_energy": "O 61%, Mg 32%"}, {"frequency_cm-1": 294, "symmetry": "Au", "relative_intensity": null, "raman_active": false, "kinetic_energy": "O 91%"}, {"frequency_cm-1": 296, "symmetry": "Ag", "relative_intensity": null, "raman_active": true, "kinetic_energy": "O 48%, Mg 46%"}, {"frequency_cm-1": 300, "symmetry": "B2u (∥ b)", "relative_intensity": 63, "raman_active": false, "kinetic_energy": "O 82%, Mg 17%"}, {"frequency_cm-1": 301, "symmetry": "B1u (∥ c)", "relative_intensity": 0, "raman_active": false, "kinetic_energy": "Mg 63%, O 30%"}, {"frequency_cm-1": 304, "symmetry": "Au", "relative_intensity": null, "raman_active": false, "kinetic_energy": "Mg 68%, O 31%"}, {"frequency_cm-1": 314, "symmetry": "B2g", "relative_intensity": null, "raman_active": true, "kinetic_energy": "O 74%", "motion": "bends VO₄ groups"}, {"frequency_cm-1": 317, "symmetry": "B2u (∥ b)", "relative_intensity": 4, "raman_active": false, "kinetic_energy": "O 75%, V 21%", "motion": "bends VO₄ groups"}, {"frequency_cm-1": 328, "symmetry": "B3u (∥ a)", "relative_intensity": 20, "raman_active": false, "kinetic_energy": "Mg 47%, O 44%"}, {"frequency_cm-1": 331, "symmetry": "Ag", "relative_intensity": null, "raman_active": true, "kinetic_energy": "O 54%, Mg 28%, V 18%", "motion": "bends VO₄ groups"}, {"frequency_cm-1": 332, "symmetry": "B2u (∥ b)", "relative_intensity": 3, "raman_active": false, "kinetic_energy": "Mg 70%, O 28%"}, {"frequency_cm-1": 334, "symmetry": "B3g", "relative_intensity": null, "raman_active": true, "kinetic_energy": "O 74%, V 19%", "motion": "bends VO₄ groups"}, {"frequency_cm-1": 341, "symmetry": "B1g", "relative_intensity": null, "raman_active": true, "kinetic_energy": "O 55%, Mg 38%"}, {"frequency_cm-1": 342, "symmetry": "B1u (∥ c)", "relative_intensity": 2, "raman_active": false, "kinetic_energy": "Mg 41%, O 40%, V 17%"}, {"frequency_cm-1": 344, "symmetry": "Au", "relative_intensity": null, "raman_active": false, "kinetic_energy": "O 79%, Mg 18%"}, {"frequency_cm-1": 348, "symmetry": "B2u (∥ b)", "relative_intensity": 10, "raman_active": false, "kinetic_energy": "O 93%"}, {"frequency_cm-1": 352, "symmetry": "B2g", "relative_intensity": null, "raman_active": true, "kinetic_energy": "Mg 47%, O 32%, V 21%"}, {"frequency_cm-1": 357, "symmetry": "B1g", "relative_intensity": null, "raman_active": true, "kinetic_energy": "O 87%", "motion": "stretches Mg–O"}, {"frequency_cm-1": 357, "symmetry": "B3g", "relative_intensity": null, "raman_active": true, "kinetic_energy": "O 64%, Mg 34%", "motion": "stretches Mg–O"}, {"frequency_cm-1": 360, "symmetry": "B1u (∥ c)", "relative_intensity": 0, "raman_active": false, "kinetic_energy": "Mg 52%, O 45%"}, {"frequency_cm-1": 363, "symmetry": "Au", "relative_intensity": null, "raman_active": false, "kinetic_energy": "O 84%", "motion": "bends VO₄ groups"}, {"frequency_cm-1": 372, "symmetry": "B3g", "relative_intensity": null, "raman_active": true, "kinetic_energy": "Mg 55%, O 37%", "motion": "stretches Mg–O"}, {"frequency_cm-1": 375, "symmetry": "Ag", "relative_intensity": null, "raman_active": true, "kinetic_energy": "Mg 49%, O 44%", "motion": "stretches Mg–O"}, {"frequency_cm-1": 377, "symmetry": "B2g", "relative_intensity": null, "raman_active": true, "kinetic_energy": "O 69%, Mg 29%"}, {"frequency_cm-1": 384, "symmetry": "B1g", "relative_intensity": null, "raman_active": true, "kinetic_energy": "O 66%, Mg 27%"}, {"frequency_cm-1": 385, "symmetry": "B3u (∥ a)", "relative_intensity": 0, "raman_active": false, "kinetic_energy": "Mg 91%", "motion": "stretches Mg–O"}, {"frequency_cm-1": 388, "symmetry": "B3g", "relative_intensity": null, "raman_active": true, "kinetic_energy": "O 76%, Mg 21%"}, {"frequency_cm-1": 392, "symmetry": "Ag", "relative_intensity": null, "raman_active": true, "kinetic_energy": "O 51%, Mg 44%"}, {"frequency_cm-1": 393, "symmetry": "B1g", "relative_intensity": null, "raman_active": true, "kinetic_energy": "O 62%, Mg 30%"}, {"frequency_cm-1": 394, "symmetry": "B2g", "relative_intensity": null, "raman_active": true, "kinetic_energy": "Mg 48%, O 36%, V 15%", "motion": "stretches Mg–O"}, {"frequency_cm-1": 404, "symmetry": "B1u (∥ c)", "relative_intensity": 0, "raman_active": false, "kinetic_energy": "O 59%, Mg 34%", "motion": "stretches Mg–O"}, {"frequency_cm-1": 404, "symmetry": "B3u (∥ a)", "relative_intensity": 16, "raman_active": false, "kinetic_energy": "O 62%, V 26%", "motion": "bends VO₄ groups"}, {"frequency_cm-1": 412, "symmetry": "B3u (∥ a)", "relative_intensity": 0, "raman_active": false, "kinetic_energy": "Mg 46%, O 45%", "motion": "stretches Mg–O"}, {"frequency_cm-1": 414, "symmetry": "Ag", "relative_intensity": null, "raman_active": true, "kinetic_energy": "Mg 50%, O 43%", "motion": "stretches Mg–O"}, {"frequency_cm-1": 415, "symmetry": "B2g", "relative_intensity": null, "raman_active": true, "kinetic_energy": "Mg 56%, O 40%"}, {"frequency_cm-1": 416, "symmetry": "Au", "relative_intensity": null, "raman_active": false, "kinetic_energy": "O 58%, Mg 39%", "motion": "stretches Mg–O"}, {"frequency_cm-1": 417, "symmetry": "B1u (∥ c)", "relative_intensity": 37, "raman_active": false, "kinetic_energy": "O 60%, Mg 28%", "motion": "stretches Mg–O"}, {"frequency_cm-1": 418, "symmetry": "B2u (∥ b)", "relative_intensity": 52, "raman_active": false, "kinetic_energy": "O 61%, Mg 35%", "motion": "stretches Mg–O"}, {"frequency_cm-1": 423, "symmetry": "B1u (∥ c)", "relative_intensity": 43, "raman_active": false, "kinetic_energy": "O 52%, Mg 36%", "motion": "stretches Mg–O"}, {"frequency_cm-1": 432, "symmetry": "B3u (∥ a)", "relative_intensity": 7, "raman_active": false, "kinetic_energy": "O 64%, Mg 24%", "motion": "stretches Mg–O"}, {"frequency_cm-1": 434, "symmetry": "B2g", "relative_intensity": null, "raman_active": true, "kinetic_energy": "O 78%, Mg 17%", "motion": "bends VO₄ groups"}, {"frequency_cm-1": 437, "symmetry": "B1g", "relative_intensity": null, "raman_active": true, "kinetic_energy": "O 81%, Mg 19%", "motion": "stretches Mg–O"}, {"frequency_cm-1": 439, "symmetry": "Ag", "relative_intensity": null, "raman_active": true, "kinetic_energy": "O 55%, Mg 34%", "motion": "stretches Mg–O"}, {"frequency_cm-1": 440, "symmetry": "Au", "relative_intensity": null, "raman_active": false, "kinetic_energy": "O 87%", "motion": "stretches Mg–O"}, {"frequency_cm-1": 446, "symmetry": "B2u (∥ b)", "relative_intensity": 0, "raman_active": false, "kinetic_energy": "O 91%", "motion": "bends VO₄ groups"}, {"frequency_cm-1": 447, "symmetry": "B3g", "relative_intensity": null, "raman_active": true, "kinetic_energy": "O 87%", "motion": "stretches Mg–O"}, {"frequency_cm-1": 474, "symmetry": "B1g", "relative_intensity": null, "raman_active": true, "kinetic_energy": "O 96%"}, {"frequency_cm-1": 476, "symmetry": "B3g", "relative_intensity": null, "raman_active": true, "kinetic_energy": "O 95%"}, {"frequency_cm-1": 479, "symmetry": "Ag", "relative_intensity": null, "raman_active": true, "kinetic_energy": "O 81%", "motion": "bends VO₄ groups"}, {"frequency_cm-1": 480, "symmetry": "B2g", "relative_intensity": null, "raman_active": true, "kinetic_energy": "O 70%, Mg 24%", "motion": "bends VO₄ groups"}, {"frequency_cm-1": 487, "symmetry": "B3u (∥ a)", "relative_intensity": 23, "raman_active": false, "kinetic_energy": "O 85%", "motion": "stretches Mg–O"}, {"frequency_cm-1": 505, "symmetry": "B3u (∥ a)", "relative_intensity": 15, "raman_active": false, "kinetic_energy": "O 85%", "motion": "stretches Mg–O"}, {"frequency_cm-1": 519, "symmetry": "B1u (∥ c)", "relative_intensity": 4, "raman_active": false, "kinetic_energy": "O 80%", "motion": "bends VO₄ groups"}, {"frequency_cm-1": 542, "symmetry": "Ag", "relative_intensity": null, "raman_active": true, "kinetic_energy": "O 93%", "motion": "stretches Mg–O"}, {"frequency_cm-1": 543, "symmetry": "B2g", "relative_intensity": null, "raman_active": true, "kinetic_energy": "O 93%", "motion": "stretches Mg–O"}, {"frequency_cm-1": 544, "symmetry": "Ag", "relative_intensity": null, "raman_active": true, "kinetic_energy": "O 88%", "motion": "stretches Mg–O"}, {"frequency_cm-1": 551, "symmetry": "B1u (∥ c)", "relative_intensity": 0, "raman_active": false, "kinetic_energy": "O 74%, Mg 24%", "motion": "stretches Mg–O"}, {"frequency_cm-1": 561, "symmetry": "B2g", "relative_intensity": null, "raman_active": true, "kinetic_energy": "O 79%, Mg 21%", "motion": "stretches Mg–O"}, {"frequency_cm-1": 586, "symmetry": "B3u (∥ a)", "relative_intensity": 0, "raman_active": false, "kinetic_energy": "O 96%"}, {"frequency_cm-1": 589, "symmetry": "B1u (∥ c)", "relative_intensity": 0, "raman_active": false, "kinetic_energy": "O 97%"}, {"frequency_cm-1": 757, "symmetry": "Au", "relative_intensity": null, "raman_active": false, "kinetic_energy": "O 64%, V 36%", "motion": "stretches V–O antisymmetrically"}, {"frequency_cm-1": 757, "symmetry": "B2u (∥ b)", "relative_intensity": 100, "raman_active": false, "kinetic_energy": "O 64%, V 36%", "motion": "stretches V–O antisymmetrically"}, {"frequency_cm-1": 794, "symmetry": "B1g", "relative_intensity": null, "raman_active": true, "kinetic_energy": "O 66%, V 34%", "motion": "stretches V–O antisymmetrically"}, {"frequency_cm-1": 794, "symmetry": "B3g", "relative_intensity": null, "raman_active": true, "kinetic_energy": "O 66%, V 34%", "motion": "stretches V–O antisymmetrically"}, {"frequency_cm-1": 853, "symmetry": "B1u (∥ c)", "relative_intensity": 7, "raman_active": false, "kinetic_energy": "O 75%, V 24%", "motion": "stretches V–O antisymmetrically"}, {"frequency_cm-1": 863, "symmetry": "B3u (∥ a)", "relative_intensity": 35, "raman_active": false, "kinetic_energy": "O 84%, V 16%", "motion": "stretches V–O"}, {"frequency_cm-1": 870, "symmetry": "Ag", "relative_intensity": null, "raman_active": true, "kinetic_energy": "O 75%, V 25%", "motion": "stretches V–O antisymmetrically"}, {"frequency_cm-1": 880, "symmetry": "B1u (∥ c)", "relative_intensity": 74, "raman_active": false, "kinetic_energy": "O 71%, V 29%", "motion": "stretches V–O antisymmetrically"}, {"frequency_cm-1": 881, "symmetry": "Ag", "relative_intensity": null, "raman_active": true, "kinetic_energy": "O 75%, V 25%", "motion": "stretches V–O antisymmetrically"}, {"frequency_cm-1": 889, "symmetry": "B2g", "relative_intensity": null, "raman_active": true, "kinetic_energy": "O 93%", "motion": "stretches V–O"}, {"frequency_cm-1": 919, "symmetry": "B2g", "relative_intensity": null, "raman_active": true, "kinetic_energy": "O 71%, V 29%", "motion": "stretches V–O antisymmetrically"}, {"frequency_cm-1": 919, "symmetry": "B3u (∥ a)", "relative_intensity": 1, "raman_active": false, "kinetic_energy": "O 70%, V 30%", "motion": "stretches V–O antisymmetrically"}, {"frequency_cm-1": 922, "symmetry": "B1u (∥ c)", "relative_intensity": 0, "raman_active": false, "kinetic_energy": "O 94%", "motion": "stretches V–O"}, {"frequency_cm-1": 923, "symmetry": "Ag", "relative_intensity": null, "raman_active": true, "kinetic_energy": "O 91%", "motion": "stretches V–O"}, {"frequency_cm-1": 939, "symmetry": "B3u (∥ a)", "relative_intensity": 26, "raman_active": false, "kinetic_energy": "O 88%", "motion": "stretches V–O"}, {"frequency_cm-1": 977, "symmetry": "B2g", "relative_intensity": null, "raman_active": true, "kinetic_energy": "O 78%, V 20%", "motion": "stretches V–O antisymmetrically"}]}, "structure": {"cell": {"a": 12.247, "b": 5.451, "c": 7.909}, "sites": [["Bi", "4c", 0.0924, 0.25, 0.0121], ["Mg", "4c", 0.4062, 0.25, 0.1871], ["Mg", "4c", 0.4157, 0.25, 0.8014], ["V", "4c", 0.1985, 0.25, 0.4802], ["O", "4c", 0.2587, 0.25, 0.2888], ["O", "4c", 0.2938, 0.25, 0.6341], ["O", "8d", 0.0069, 0.5028, 0.8298], ["O", "8d", 0.1173, 0.5087, 0.4932]], "relaxed_in": "r²SCAN", "starting_structure": "a calculated one from the Materials Project"}, "ground_state": {"method": "r²SCAN", "program": "dft", "energy_above_hull_meV_per_atom": 4, "magnetic_order": "none"}, "notes_on_the_results": {"notes": ["The Born charges, as means over directions and each element's atoms, are 3.45 for Bi, 2.36 for Mg, 3.47 for V and −1.94 for O. A line's dipole needn't follow from the mean Born charges, since their principal values run from 2.35 to 4.77 for Bi and from −3.40 to −0.87 for O.", "The remaining notes are on the crystal's structure and ground state.", "The ground state's band edges weren't searched for again with spin–orbit coupling, so its gap with that may be too wide.", "Without spin–orbit coupling, a wide gap in r²SCAN of an oxide of Bi is typically within about 10% of the measured edge of absorption."]}, "run_times": {"this_property": ["r²SCAN DFPT Γ-point phonons, permittivity and Born charges with their ground state (40 atoms, 24 k-points, further k-points of its own for the field's response): 2.2 min on 16 vCPUs (AMD EPYC)."]}}